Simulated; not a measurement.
{"formula": "CdC5ONH5Cl2", "space_group": "C2/c", "property": "electronic permittivity and Born charges", "method": {"name": "HSE06 perturbation theory, with the ions held, on the structure from r²SCAN+rVV10", "program": "dft", "known_error": "In our tests of HSE06 on 19 crystals without moments, the electronic permittivity was typically 2% from the measured one, and at worst 35% too low, but no tested crystal was molecular or hydrogen-bonded."}, "notes": ["The indices and the reflectance, at normal incidence, hold well below the gap and above the vibrations, and the polarisability is by Clausius and Mossotti's relation. A single permittivity is a mean over directions, and the single index and the reflectance follow from the mean electronic permittivity. The principal indices are listed lowest first, and the birefringence is their spread.", "Tensors have x along a and y in the plane of a and b, and a Born tensor is that of the atom at its site's listed position, with a row for each direction of the field. An element's sites are numbered in the structure's order.", "The structure's stability wasn't tested in HSE06.", "The remaining notes are on the crystal's structure and ground state.", "The gap in r²SCAN+rVV10 is typically 20 to 30% too narrow, by our tests."], "values": {"electronic_permittivity": 2.91, "refractive_index": 1.71, "principal_refractive_indices": [1.58, 1.734, 1.801], "birefringence": 0.221, "reflectance_below_the_gap": 0.068, "electronic_polarisability_Å3_per_formula_unit": 17.4, "electronic_permittivity_tensor": [[2.56, 0, -0.17], [0, 3.24, 0], [-0.17, 0, 2.94]], "born_charges_e": [{"site": "N", "mean": -0.72, "tensor": [[-0.32, 0, 0.08], [0, -1.28, 0], [0.09, 0, -0.56]]}, {"site": "H1", "mean": 0.54, "tensor": [[0.48, 0, 0.16], [0, 0.77, 0], [0.15, 0, 0.35]]}, {"site": "H2", "mean": 0.15, "tensor": [[0.18, 0.01, 0.03], [0.01, 0.16, -0.03], [0.02, -0.03, 0.11]]}, {"site": "H3", "mean": 0.23, "tensor": [[0.2, -0.01, 0.04], [-0.04, 0.16, 0.13], [0.01, 0.11, 0.33]]}, {"site": "Cd", "mean": 2.47, "tensor": [[2.35, 0.07, -0.33], [-0.26, 2.52, 0.33], [-0.35, -0.06, 2.54]]}, {"site": "C1", "mean": 1.36, "tensor": [[0.28, 0, -0.04], [0, 3.25, 0], [-0.01, 0, 0.55]]}, {"site": "C2", "mean": -0.5, "tensor": [[-0.24, 0.1, -0.02], [0.26, -1.04, -0.67], [-0.03, -0.23, -0.22]]}, {"site": "C3", "mean": 0.44, "tensor": [[0.13, 0, -0.09], [0.12, 0.97, -0.44], [-0.08, -0.05, 0.2]]}, {"site": "O", "mean": -1.82, "tensor": [[-0.81, 0, 0.18], [0, -3.74, 0], [0.18, 0, -0.92]]}, {"site": "Cl", "mean": -1.22, "tensor": [[-1.26, -0.15, 0.02], [-0.17, -1.02, -0.12], [0.05, -0.08, -1.39]]}]}, "structure": {"cell": {"a": 9.147, "b": 15.418, "c": 6.68, "beta": 127.26}, "sites": [["N", "4e", 0, 0.3679, 0.25], ["H", "4e", 0, 0.4339, 0.25], ["H", "8f", 0.0885, 0.2031, 0.6323], ["H", "8f", 0.0882, 0.3651, 0.6174], ["Cd", "4a", 0, 0, 0], ["C", "4e", 0, 0.1887, 0.25], ["C", "8f", 0.0478, 0.2367, 0.4633], ["C", "8f", 0.0486, 0.3252, 0.4585], ["O", "4e", 0, 0.105, 0.25], ["Cl", "8f", 0.2453, 0.0612, 0.9562]], "relaxed_in": "r²SCAN+rVV10", "starting_structure": "a measured one from the Crystallography Open Database"}, "ground_state": {"method": "r²SCAN+rVV10", "program": "dft", "energy_above_hull_meV_per_atom": 171, "magnetic_order": "none"}, "run_times": {"this_property": ["HSE06 single point (30 atoms, 9 k-points): 13 s on 16 vCPUs (Intel Xeon).", "HSE06 DFPT permittivity and Born charges with their ground state (30 atoms, 9 k-points, further k-points of its own for the field's response): 90 s on 16 vCPUs (AMD EPYC).", "Together these used 27 vCPU-minutes."]}}